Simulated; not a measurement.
{"formula": "ZnO", "crystal": "ZnO", "space_group": "P6_3mc", "property": "how much a point defect lowers the lattice thermal conductivity", "of": {"defect": "Cr on Zn's site", "site": "2b (0.3333, 0.6667, -0.0003)", "charge": 2, "unpaired_electrons": 2, "guest's_distance_from_that_site_in_r²SCAN_Å": 0.01, "masses_amu": {"Cr": 52.0, "Zn": 65.4}, "1e20_per_cm3_as_percent_of_the_atoms": 0.12}, "series": ["Defects on Zn's site in ZnO, at a charge of +2, as scatterers of heat", "Cr on Zn's site in ZnO, at each charge, as a scatterer of heat", "Cr on Zn's site in different crystals, at a charge of +2, as a scatterer of heat"], "method": {"programs": "VASP 6.6.1 for the forces, phono3py 4.13 for three-phonon scattering and the Boltzmann equation, FourPhonon 1.3 for four-phonon scattering, and our own scripts for the sum over the three lowest branches, isotope scattering (by Tamura's formula), relaxations, force constants and T-matrix", "steps": ["The defect's spin and starting structure were taken from a separate search of ours in VASP, among several structures. By that search's energies in r²SCAN, set against HSE06's band edges, this is its stable charge for Fermi levels from 0 to 1.78 eV above the valence-band top, in a gap of 2.54 eV.", "It was relaxed in r²SCAN in supercells of 72 and 192 sites, and from r²SCAN's structure in HSE06 and in PBEsol in 72, each at that method's own lattice constants, in a uniform background charge, with its spin held. Since one k-point can distort a defect in the small supercell, r²SCAN relaxed it there with 3 symmetric ones, and the force that one alone then leaves was taken out of the other two methods' relaxations. Its distances and stretching constants are given for the large supercell in r²SCAN, and for the small one in the other two. ", "In each of those, force constants were calculated for the guest and its first neighbours, and for any far-moved or spin-bearing atoms and their neighbours, by moves of ±0.02 Å, with symmetry used for equivalent atoms. In r²SCAN's small supercell that was done for the nearest 18 atoms, out to about the second neighbours, and every method takes the outer ones' part from there. HSE06 and PBEsol take the change from the small supercell to the large one from r²SCAN. Further out, to about 9 Å, the change in the force constants comes from the defect's strain and the pure crystal's third-order constants.", "Each phonon's rate of scattering is the T-matrix's, which holds to all orders for one defect in an endless crystal (after Mingo and others, 2010). It's averaged over the defect's orientations, multiplied by the concentration, and added to the phonon's other rates. A rate that is given for a frequency is a weighted mean over the phonons within about 12% of it, each scaled to it as the fourth power (or within about 20% and as the square, for the pure crystal's). So near a sharp resonance it can be far from the rate at that very frequency. Mass and bonds interfere, so their separate parts don't add up to the whole. A resonance here is a frequency at which one scattering channel's phase shift rises through an odd multiple of π/2, where that channel scatters as strongly as it can. It may be sharp or very broad, and is counted only if the shift goes on by at least 0.1π before it falls back. The shifts are found with the crystal's spectrum smoothed over about 0.2% of its highest frequency, so a resonance that needs a sharper feature of that spectrum, such as a flat band's edge, isn't counted. In 200 tests on coarser grids of frequencies and wavevectors, 96% gave the same result within 3%. In the others the lowest resonance moved by up to 60%, or was found on only one grid.", "The pure crystal was relaxed in each method, at 0 K and with no thermal expansion. HSE06's was relaxed in r²SCAN with the hybrid's change in the forces and stress added, as found in a supercell of 72 atoms.", "Its harmonic force constants come from moving each atom by ±0.02 Å, in r²SCAN in a supercell of 192 atoms. HSE06's and PBEsol's are those, plus the method's own difference from r²SCAN in 72 atoms. Each supercell has one k-point, away from Γ, and a cutoff of 420 eV. The dipoles' long-range part has VASP's Born charges in PBEsol, and the electronic permittivity in r²SCAN from our DFT code. It's multiplied by 1.09 in HSE06 and 0.88 in PBEsol, as fitted to their distant force constants.", "Its third- and fourth-order constants were fitted to the forces in small, randomly shaken supercells, in r²SCAN and in PBEsol. HSE06 has no fit of its own. It takes r²SCAN's, with the third order multiplied by 0.94, the ratio of the two methods' cubic forces in one shaken supercell.", "The conductivity is the lattice's alone, with three-phonon, four-phonon and natural isotope scattering, and is a mean over directions unless one is named. Relaxation times were summed over a mesh of 10,625 wavevectors, except in the three lowest branches, which our own script summed over 6,000 distinct ones that crowd towards Γ. There the three- and four-phonon rates are interpolated, with the three-phonon ones near Γ calculated on meshes two and four times as fine. For longer waves than were calculated, both are taken to fall as the square of the frequency. What the full solution of the Boltzmann equation adds to the relaxation times' result was taken from a mesh of 2,025 wavevectors, and the tunnelling between branches was added."], "known_error": "This method missed our pass mark against measurements at 300 K. For 11 impurities that give few free carriers, r²SCAN's added thermal resistivity is typically off by a factor of 1.6, either way, where the mark was 1.5. The worst three are off by 2.5 to 3, and the conductivity itself typically by 22%. Of 21 pairs of their samples that differ clearly, 15 are in the right order. A twelfth impurity gave no result. No oxide is in that check. It's much worse for dopants that give free carriers. For five in Si, 3C-SiC and GaN, the measured added resistivity is typically four times r²SCAN's, and can be far more, probably because the carriers' own scattering is left out. So these values aren't those of a crystal with that many free carriers. The change in the force constants is cut off beyond the nearest atoms, in every method alike. Against r²SCAN's own forces for a frozen sound wave, on ten dopants, that put the bonds' part of the scattering off by about 10% in the middle of the acoustic band, and by a typical factor of 1.5 (2.7 at worst) at the lowest frequencies tested, either way. Against published calculations of 12 defects, r²SCAN's added resistivity is within 40% for nine. For three shallow dopants it's about two to four times smaller than theirs, which we haven't explained."}, "results": {"r²SCAN": {"mean_conductivity_at_300_K_without_free_carriers_W_per_m_K": {"pure": 45.6, "1e17 per cm³": 45.6, "1e18 per cm³": 45.4, "1e19 per cm³": 43.8, "1e20 per cm³": 34.0, "1e21 per cm³": 15.6}, "defects_per_cm3_that_lower_it_by": {"a tenth": 2.8e+19, "half": 3.9e+20}, "with_1e20_defects_per_cm3": {"fall_at_300_K_percent": 25, "added_thermal_resistivity_at_300_K_m_K_per_kW": 7.5, "conductivity_at_300_K_with_part_of_the_scattering_W_per_m_K": {"the change of mass alone": 45.0, "the change of the bonds alone": 34.0}, "other_conductivities_W_per_m_K": {"across c, at 300 K": {"pure": 44.1, "with_defects": 33.3}, "along c, at 300 K": {"pure": 48.6, "with_defects": 35.3}, "at 200 K": {"pure": 77.9, "with_defects": 51.3}, "at 400 K": {"pure": 31.5, "with_defects": 25.3}, "at 600 K": {"pure": 18.9, "with_defects": 16.3}, "with boundaries that limit free paths to 20 nm, at 300 K": {"pure": 11.0, "with_defects": 9.21}, "with boundaries that limit free paths to 100 nm, at 300 K": {"pure": 22.2, "with_defects": 17.0}, "with boundaries that limit free paths to 1000 nm, at 300 K": {"pure": 36.3, "with_defects": 26.7}}, "below_which_half_of_the_heat_is_carried_by_relaxation_times_at_300_K": {"frequency_THz": {"pure": 2.4}, "free_path_nm": {"pure": 98}}, "mean_scattering_rates_of_phonons_at_300_K_per_ns": {"1.5 THz": {"by_the_defects": 1.3, "by_their_mass_alone": 0.039, "by_their_bonds_alone": 1.3, "in_the_pure_crystal": 14}, "2 THz": {"by_the_defects": 4.5, "by_their_mass_alone": 0.14, "by_their_bonds_alone": 4.5, "in_the_pure_crystal": 22}, "3 THz": {"by_the_defects": 47, "by_their_mass_alone": 1.8, "by_their_bonds_alone": 47, "in_the_pure_crystal": 72}, "4 THz": {"by_the_defects": 57, "by_their_mass_alone": 3.7, "by_their_bonds_alone": 55, "in_the_pure_crystal": 120}}}, "lowest_resonance": "none up to 5.8 THz, below which over 90% of the pure crystal's heat is carried", "the_guest's_neighbours": [{"to": "4 O", "distance_Å": 1.8, "stretching_constant_eV_per_Å2": 15.0}], "Zn's_neighbours_in_the_pure_crystal": [{"to": "3 O", "distance_Å": 1.97, "stretching_constant_eV_per_Å2": 6.0}, {"to": "1 O", "distance_Å": 1.98, "stretching_constant_eV_per_Å2": 5.6}], "principal_stiffnesses_against_moving_that_atom_alone_eV_per_Å2": {"Cr": [26.5, 29.0, 29.0], "Zn in the pure crystal": [10.8, 11.5, 11.5]}}, "HSE06": {"mean_conductivity_at_300_K_without_free_carriers_W_per_m_K": {"pure": 51.5, "1e17 per cm³": 51.5, "1e18 per cm³": 51.3, "1e19 per cm³": 49.4, "1e20 per cm³": 38.0, "1e21 per cm³": 18.0}, "defects_per_cm3_that_lower_it_by": {"a tenth": 2.6e+19, "half": 3.9e+20}, "with_1e20_defects_per_cm3": {"fall_at_300_K_percent": 26, "added_thermal_resistivity_at_300_K_m_K_per_kW": 6.9, "conductivity_at_300_K_with_part_of_the_scattering_W_per_m_K": {"the change of mass alone": 50.8, "the change of the bonds alone": 38.0}, "other_conductivities_W_per_m_K": {"across c, at 300 K": {"pure": 50.4, "with_defects": 37.7}, "along c, at 300 K": {"pure": 53.7, "with_defects": 38.6}, "at 200 K": {"pure": 88.8, "with_defects": 58.1}, "at 400 K": {"pure": 35.4, "with_defects": 28.1}, "at 600 K": {"pure": 21.1, "with_defects": 18.1}, "with boundaries that limit free paths to 20 nm, at 300 K": {"pure": 11.0, "with_defects": 9.03}, "with boundaries that limit free paths to 100 nm, at 300 K": {"pure": 22.6, "with_defects": 16.9}, "with boundaries that limit free paths to 1000 nm, at 300 K": {"pure": 39.1, "with_defects": 28.2}}, "below_which_half_of_the_heat_is_carried_by_relaxation_times_at_300_K": {"frequency_THz": {"pure": 2.3}, "free_path_nm": {"pure": 140}}, "mean_scattering_rates_of_phonons_at_300_K_per_ns": {"1.5 THz": {"by_the_defects": 1.2, "by_their_mass_alone": 0.034, "by_their_bonds_alone": 1.2, "in_the_pure_crystal": 11}, "2 THz": {"by_the_defects": 4.1, "by_their_mass_alone": 0.12, "by_their_bonds_alone": 4.1, "in_the_pure_crystal": 18}, "3 THz": {"by_the_defects": 49, "by_their_mass_alone": 1.4, "by_their_bonds_alone": 50, "in_the_pure_crystal": 66}, "4 THz": {"by_the_defects": 68, "by_their_mass_alone": 3.5, "by_their_bonds_alone": 65, "in_the_pure_crystal": 130}}}, "lowest_resonance": "none up to 5.7 THz, below which over 90% of the pure crystal's heat is carried", "the_guest's_neighbours": [{"to": "4 O", "distance_Å": 1.79, "stretching_constant_eV_per_Å2": 15.0}], "Zn's_neighbours_in_the_pure_crystal": [{"to": "3 O", "distance_Å": 1.98, "stretching_constant_eV_per_Å2": 5.6}, {"to": "1 O", "distance_Å": 1.99, "stretching_constant_eV_per_Å2": 5.2}], "principal_stiffnesses_against_moving_that_atom_alone_eV_per_Å2": {"Cr": [27.9, 30.4, 30.4], "Zn in the pure crystal": [10.6, 11.4, 11.4]}}, "PBEsol": {"mean_conductivity_at_300_K_without_free_carriers_W_per_m_K": {"pure": 44.0, "1e17 per cm³": 43.9, "1e18 per cm³": 43.8, "1e19 per cm³": 42.3, "1e20 per cm³": 33.1, "1e21 per cm³": 15.6}, "defects_per_cm3_that_lower_it_by": {"a tenth": 3e+19, "half": 4.1e+20}, "with_1e20_defects_per_cm3": {"fall_at_300_K_percent": 25, "added_thermal_resistivity_at_300_K_m_K_per_kW": 7.5, "conductivity_at_300_K_with_part_of_the_scattering_W_per_m_K": {"the change of mass alone": 43.3, "the change of the bonds alone": 33.1}, "other_conductivities_W_per_m_K": {"across c, at 300 K": {"pure": 42.8, "with_defects": 32.5}, "along c, at 300 K": {"pure": 46.3, "with_defects": 34.1}, "at 200 K": {"pure": 75.2, "with_defects": 50.3}, "at 400 K": {"pure": 30.4, "with_defects": 24.5}, "at 600 K": {"pure": 17.9, "with_defects": 15.6}, "with boundaries that limit free paths to 20 nm, at 300 K": {"pure": 10.4, "with_defects": 8.63}, "with boundaries that limit free paths to 100 nm, at 300 K": {"pure": 20.8, "with_defects": 15.9}, "with boundaries that limit free paths to 1000 nm, at 300 K": {"pure": 34.5, "with_defects": 25.6}}, "below_which_half_of_the_heat_is_carried_by_relaxation_times_at_300_K": {"frequency_THz": {"pure": 2.2}, "free_path_nm": {"pure": 110}}, "mean_scattering_rates_of_phonons_at_300_K_per_ns": {"1.5 THz": {"by_the_defects": 1.3, "by_their_mass_alone": 0.042, "by_their_bonds_alone": 1.3, "in_the_pure_crystal": 13}, "2 THz": {"by_the_defects": 4.8, "by_their_mass_alone": 0.15, "by_their_bonds_alone": 4.8, "in_the_pure_crystal": 22}, "3 THz": {"by_the_defects": 48, "by_their_mass_alone": 2.0, "by_their_bonds_alone": 48, "in_the_pure_crystal": 77}, "4 THz": {"by_the_defects": 55, "by_their_mass_alone": 3.9, "by_their_bonds_alone": 52, "in_the_pure_crystal": 120}}}, "lowest_resonance": "none up to 5.6 THz, below which over 90% of the pure crystal's heat is carried", "the_guest's_neighbours": [{"to": "4 O", "distance_Å": 1.8, "stretching_constant_eV_per_Å2": 13.9}], "Zn's_neighbours_in_the_pure_crystal": [{"to": "4 O", "distance_Å": 1.97, "stretching_constant_eV_per_Å2": 5.6}], "principal_stiffnesses_against_moving_that_atom_alone_eV_per_Å2": {"Cr": [24.9, 26.8, 26.8], "Zn in the pure crystal": [10.4, 10.9, 10.9]}}}, "agreement": "At 300 K, 1e20 of these defects per cm³ lower the mean conductivity by 25% in r²SCAN, 26% in HSE06 and 25% in PBEsol. So the methods agree closely on the added resistivity, whose largest value is 1.09 times the smallest. Beside that of the Zn that it replaces, the guest's mean stiffness is 150% higher in r²SCAN, 165% higher in HSE06 and 145% higher in PBEsol. In every method the change of the bonds alone scatters more than that of mass. None of them has a resonance in the range that was searched.", "structure": {"host": {"cell_in_Å": {"r²SCAN": {"a": 3.241, "c": 5.22}, "HSE06": {"a": 3.255, "c": 5.244}, "PBEsol": {"a": 3.236, "c": 5.225}}, "sites_in_r²SCAN": [["Zn", "2b", 0.3333, 0.6667, -0.0003], ["O", "2b", 0.3333, 0.6667, 0.3793]], "starting_structure": "a measured one from the Crystallography Open Database"}, "the_guest's_place_in_r²SCAN_as_fractions_of_the_cell": [0.333, 0.666, 0.998], "nearby_atoms_in_r²SCAN_in_Å_from_the_guest_with_x_along_a_and_y_in_the_plane_of_a_and_b": [["Cr", 0.0, 0.0, 0.0], ["O", 0.0, 0.0, 1.8], ["O", 1.48, -0.85, -0.56], ["O", 0.0, 1.71, -0.56], ["O", -1.48, -0.85, -0.56], ["O", 0.0, 0.0, -3.19], ["Zn", 1.63, -0.94, -2.67], ["Zn", 0.0, 1.88, -2.67], ["Zn", -1.63, -0.94, -2.67], ["Zn", 1.67, -0.96, 2.65], ["Zn", 0.0, 1.93, 2.65], ["Zn", -1.67, -0.97, 2.65], ["Zn", -1.68, 2.84, 0.03], ["Zn", 1.62, -2.87, 0.03], ["Zn", 3.3, 0.03, 0.03], ["Zn", 1.68, 2.84, 0.03], ["Zn", -3.3, 0.03, 0.03], ["Zn", -1.62, -2.87, 0.03]]}, "notes": {"on all the methods": ["These values are for this defect alone, spread at random, with no clusters or precipitates. The higher concentrations may be far more than the crystal can dissolve.", "A charged defect comes with free carriers or with other defects that balance its charge, and their own scattering is left out, as is any heat that carriers conduct. For a shallow dopant, the free carriers can scatter more than the dopant does.", "The charge's pull on the ions is included only within the supercell. In 16 tests in r²SCAN, carrying it on to 11 Å by Coulomb's law typically raised the added resistivity by about 10% (from −4 to +21%), so it's probably a little low here, unless other charges screen that pull. The rates at the lowest frequencies typically rose by half, and at most nearly threefold, while some others fell. In 56 more tests it moved the lowest resonance by over 10% in about a tenth, and at most by a factor of two.", "Scattering by the defect's spin, or by its hopping between equivalent distortions, is left out.", "Spin–orbit coupling is left out.", "In r²SCAN, the added resistivity at 1e20 per cm³ changes by 3.6% without the finest mesh of wavevectors, by relaxation times, and by 5.2% if the second neighbours' own force constants come from the strain alone.", "The pure crystal's own force constants and scattering rates were calculated once beforehand, in 715 core-hours, which the runs below leave out.", "VASP prints its BRMIX warning once in a charged cell's first, rough run, since that starts from neutral atoms' density. That one is harmless."]}, "run_times": ["r²SCAN relaxation in VASP, 4 runs (72 to 192 atoms): 1,013 to 6,784 s each on 32 vCPUs (AMD EPYC, Intel Xeon).", "r²SCAN relaxation in VASP (72 atoms): 614 s on 16 vCPUs (AMD EPYC).", "r²SCAN force constants in VASP, 7 runs (72 atoms): 1,401 to 2,165 s each on 16 vCPUs (AMD EPYC, Intel Xeon).", "the change in the force constants, and the supercell's stability, 8 runs: 1 to 2 s each on 4 vCPUs (AMD EPYC, Intel Xeon).", "r²SCAN force constants in VASP, 3 runs (192 atoms): 8,330 to 17,202 s each on 32 vCPUs (AMD EPYC, Intel Xeon).", "the T-matrix, and the Boltzmann equation in phono3py, 3 runs: 213 to 277 s each on 16 vCPUs (AMD EPYC).", "the scattering's phase shifts, for any resonances, 3 runs: 68 to 93 s each on 16 vCPUs (AMD EPYC, Intel Xeon).", "HSE06 relaxation in VASP (72 atoms): 2,205 s on 32 vCPUs (Intel Xeon).", "HSE06 single point, with the orbitals' phases, in VASP (72 atoms): 851 s on 32 vCPUs (Intel Xeon).", "HSE06 force constants in VASP, 3 runs (72 atoms): 4,308 to 4,688 s each on 32 vCPUs (AMD EPYC, Intel Xeon).", "PBEsol relaxation in VASP (72 atoms): 461 s on 16 vCPUs (AMD EPYC).", "PBEsol force constants in VASP (72 atoms): 2,066 s on 16 vCPUs (AMD EPYC)."]}